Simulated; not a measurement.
{"film": "amorphous SiBCN with 8% H", "gas": "H₂", "bond": "Si–N", "reaction": "Si–N + H₂ → Si–H + H–N", "method": "Plane-wave PAW DFT in VASP 6.6.1, at Γ, in fixed periodic cells with one molecule and no spin. The learned potential PET-MAD, with D3(BJ), proposed paths from each bond's roomiest sides, chose the bonds that DFT repeats, and chose the optimiser's steps. r²SCAN+rVV10 converged every minimum and saddle on its own forces at 400 eV, and relaxed down both sides of each saddle. Vibrations, and the energies that an outcome or a doubt quotes, are also at those settings. The other energies are single points at those structures, at 600 eV and with harder PAW datasets for most non-metals, in r²SCAN+rVV10, r²SCAN, rev-vdW-DF2 and PBE0-D3(BJ), of which the last three may prefer other structures. The top and the products were also tried as a triplet and with opposed spins, in r²SCAN+rVV10.", "cells": "The film is modelled by 5 periodic cells, with no surface, which were chosen from 12 for a low energy and a wide gap. Each was built from chosen groups, with no dangling bond, by Wooten, Winer and Weaire's bond switching on our own rough springs, at a chosen 2.3 g/cm³, so its chemistry is assumed, and a deposited film has more defects. The learned potential PET-MAD-S 1.6 then relaxed each, with or without a brief anneal, and kept whichever of 20 or more local disturbances lowered it, and r²SCAN+rVV10 relaxed it to zero stress. Relaxing them broke a few bonds in four of the five, so their gaps and their easiest reactions may be those of defects. This record uses 3 of them, with their atoms relaxed again in VASP.", "atoms_in_a_cell": {"Si": 28, "B": 24, "N": 54, "C": 8, "H": 10}, "check_against_measurements": "These reactions missed our check against the literature, which is thin, and covers only H₂O and H₂ at Si–O, Ge–O, Si–Si and Si–N. With zero-point energies, r²SCAN+rVV10's lowest energies of reaction were 0.5 to 1.6 eV under four measured enthalpies, in silica, a sodium silicate and amorphous silicon, with one sign right. That mean error of 1.1 eV, or 530% of their size, misses both our first mark of 35% and the looser 0.3 eV that replaced it. Looking afterwards, we found each measured value between our lowest and typical ones, so these quickly made cells' most strained bonds are probably weaker than those that such measurements see. Only two of three measured orders were right, as H₂ came out harder to free from silicon than from its nitride. Two barriers met their mark of 25% on average, which says little: H₂'s release from silicon was 36% too high, and SiO₂'s typical barrier for H₂O matched a value that a model only extrapolates from the growth of cracks.", "known_errors": "In 14 such reactions of small molecules, all four functionals put the top too low against CCSD(T), by 0.16 to 0.23 eV on average (12 to 18%). So their agreement doesn't bound the error, and a rate may be 10³ to 10⁴ times too high at 25 °C, though tunnelling would raise the true one. Their energies of reaction were 0.03 to 0.05 eV off (4 to 8%). At 26 bonds in films, none of them a sulphide or selenide, our second DFT code agreed in r²SCAN+rVV10 to about 0.01 eV (1 to 2%). So did a 2×2×2 mesh, but for In₂O₃ and silicon's Si–Si, where it was 0.05 to 0.08 eV higher (3 to 13%). The search can miss the molecule's lowest pose near a bond, which leaves a barrier too low. The rest is by the learned potential. In a cell twice as wide, tops moved by 0.05 eV on average (3%) and products by 0.08 eV (13%), mostly down. The choice of random bonds leaves a typical value unsure by about 0.2 eV (11% of a top, and 27% of an energy of reaction), and a lowest value depends on these cells' few most strained bonds. In eight cases of silicon's compounds with no metal, a search with twice the effort moved no lowest or median top or energy of reaction by over 0.07 eV (7% of their mean size).", "definitions": "The molecule H–Y splits across one of the film's bonds M–X, to give M–Y and X–H. Here M is Si, X is N, and Y is the molecule's other H. Energies over the free gas include the strain of making room in a cell of fixed volume, which a surface would spare, and which can outweigh the bonds' own energies in a dense film or for a large molecule. The molecule reacts alone, inside the film. A second molecule, a surface, a charge or a radical can lower the barrier greatly. Other reactions, as where H goes to an atom that isn't bonded to M, weren't searched, and may be easier or end lower. These products too may lie lower once they have moved further apart. The top is the path's highest saddle, and the barrier counts from the lowest minimum found before it, which is usually the intact molecule near the bond or bound to M. Its way through the film to that minimum isn't included, and may be the slower step. The potential also proposed other forms of the molecule and of the products near the path's two ends, and the ways between those and the path weren't followed. The energy of reaction is that of the products' lowest form found. Where the film relaxed lower once the gas was taken away, energies count from that. Rates are for one bond, by harmonic transition-state theory, with no tunnelling or back reaction. Only the molecule, M, X and X's own H vibrate, none more softly than 60 cm⁻¹. A prefactor goes with the barrier as given, and so holds the zero-point term. The rate at 1 bar is the rate once there times the chance that a molecule is there, in equilibrium with an ideal gas, and free energies have each gas at 1 bar. The film needn't last at these temperatures.", "search": "The cells have 284 such bonds. The potential searched 24 at random, and 24 more whose tops or products were their cell's lowest in a quicker look at the rest. At the random ones it found a saddle at 12, products that didn't last at 7, the molecule splitting at another bond first at 3, other bonds reacting too or instead at 1 and no path at 1. Those counts aren't DFT's. At each bond with a barrier the potential then tried eight more poses of the intact molecule, and any in which the film had moved far or settled was passed over. DFT relaxed the lowest if it looked likely to add at least 0.08 eV and a tenth to the barrier, beyond any lasting change of the film at the path's start. ", "summary_eV": {"the lowest top over the free gas": {"r²SCAN+rVV10": 0.81, "r²SCAN": 0.9, "rev-vdW-DF2": 0.96, "PBE0-D3(BJ)": 0.71, "note": "Of the 7 bonds studied, the molecule splits at another bond first at 1."}, "the barrier at the bond with the lowest top": {"r²SCAN+rVV10": 0.99, "r²SCAN": 0.96, "rev-vdW-DF2": 1.15, "PBE0-D3(BJ)": 0.9, "note": "Of the 7 bonds studied, the molecule splits at another bond first at 1."}, "the lowest energy of reaction": {"r²SCAN+rVV10": -1.77, "r²SCAN": -1.7, "rev-vdW-DF2": -1.52, "PBE0-D3(BJ)": -1.97}, "a typical top over the free gas": {"r²SCAN+rVV10": 2.63, "r²SCAN": 2.74, "rev-vdW-DF2": 2.6, "PBE0-D3(BJ)": 2.47, "note": "It's over 3 bonds. The potential found a path of this reaction's own at only 12 of 24 random bonds. M and X stay bonded at 3 of them."}, "a typical barrier": {"r²SCAN+rVV10": 2.7, "r²SCAN": 2.7, "rev-vdW-DF2": 2.66, "PBE0-D3(BJ)": 2.57, "note": "It's over 3 bonds. The potential found a path of this reaction's own at only 12 of 24 random bonds. M and X stay bonded at 3 of them."}, "a typical energy of reaction": {"r²SCAN+rVV10": 1.5, "r²SCAN": 1.6, "rev-vdW-DF2": 1.47, "PBE0-D3(BJ)": 1.23, "note": "It's over 3 bonds. The potential found a path of this reaction's own at only 12 of 24 random bonds. M and X stay bonded at 3 of them."}}, "methods_agree_on": {"the sign of the lowest energy of reaction": true, "the sign of a typical energy of reaction": true, "the order of the bonds' tops": true, "the order of their energies of reaction": true}, "bonds": [{"cell": 1, "atoms_M_and_X": [7, 68], "chosen_for": "a low top", "outcome": "By DFT, the molecule splits at another bond first, so only these products are given, as DFT relaxed them from the potential's.", "over_the_free_gas_and_the_bare_film_eV": {"products": {"r²SCAN+rVV10": 0.37, "r²SCAN": 0.44, "rev-vdW-DF2": 0.5, "PBE0-D3(BJ)": 0.04}}, "r²SCAN+rVV10": {"zero-point_energies_to_add_eV": {"products": 0.33}, "bare_film": {"M's_neighbours_Å": "N 1.69, N 1.71, N 1.73, N 1.82", "X's_neighbours_Å": "B 1.43, Si 1.71, Si 1.82", "angles_at_X_from_M_degrees": [78, 136], "distances_Å": {"M–X": 1.82}, "Bader_charges": {"M": 3.07, "X": -2.29}, "gap_at_Γ_eV": {"r²SCAN+rVV10": 2.67, "PBE0-D3(BJ)": 4.09}}, "products": {"distances_Å": {"M–X": 2.8, "M–Y": 1.48, "Y–H": 1.27, "X–H": 1.06}, "Bader_charges": {"M": 3.02, "X": -2.1, "Y": -0.67, "H": 0.44}, "Y's_neighbours_Å": "Si 1.48", "other_bonds_changed": {"made": {"B–N(X)": 1}}, "gap_at_Γ_eV": {"r²SCAN+rVV10": 2.61, "PBE0-D3(BJ)": 4.01}}, "atoms_about_M_in_the_products_Å": "Si(M) 0.00 0.00 0.00; H(Y) -1.38 0.39 0.34; N -0.14 -1.66 0.00; N 0.94 0.96 1.01; N 0.56 0.39 -1.58; H(H) -1.60 0.97 -0.77; B -0.62 0.54 -2.35; B 0.98 -2.37 -0.51; Si 0.11 0.78 2.56; N(X) -1.79 1.20 -1.78; Si 2.50 1.46 0.41; C -1.59 -0.04 2.79; N -2.60 -1.89 0.99; N -0.58 -0.37 -3.44; B -2.46 -1.28 2.37; B -3.11 0.33 -2.06; N -2.73 2.59 0.16; Si -2.14 2.92 -1.52; C -3.88 -0.09 -0.83; Si -3.81 1.24 0.29; N -0.78 3.96 -1.71; N -3.26 0.28 -3.48; Si -1.87 -0.05 -4.47; N -3.26 3.15 -2.84; Si -3.28 1.91 -4.14", "rates": {"25 °C": {"free_energy_of_reaction_eV": 1.01}, "400 °C": {"free_energy_of_reaction_eV": 1.55}, "900 °C": {"free_energy_of_reaction_eV": 2.3}}}}, {"cell": 1, "atoms_M_and_X": [8, 70], "chosen_for": "low products", "outcome": "The path has one saddle. With the rest of the film held, the reacting atoms have no unstable vibration at the top, so their softest stands in for it, and any rate is rougher.", "over_the_free_gas_and_the_bare_film_eV": {"before the top": {"r²SCAN+rVV10": 1.55, "r²SCAN": 1.66, "rev-vdW-DF2": 1.47, "PBE0-D3(BJ)": 1.33}, "top": {"r²SCAN+rVV10": 1.63, "r²SCAN": 1.74, "rev-vdW-DF2": 1.56, "PBE0-D3(BJ)": 1.46}, "products": {"r²SCAN+rVV10": -1.77, "r²SCAN": -1.7, "rev-vdW-DF2": -1.52, "PBE0-D3(BJ)": -1.97}}, "barrier_eV": {"r²SCAN+rVV10": 0.08, "r²SCAN": 0.08, "rev-vdW-DF2": 0.09, "PBE0-D3(BJ)": 0.14}, "r²SCAN+rVV10": {"zero-point_energies_to_add_eV": {"before the top": 0.2, "top": 0.16, "products": 0.33}, "bare_film": {"M's_neighbours_Å": "N 1.77, N 1.81, N 1.90, C 1.91", "X's_neighbours_Å": "B 1.46, Si 1.79, Si 1.90", "angles_at_X_from_M_degrees": [103, 154], "distances_Å": {"M–X": 1.9}, "Bader_charges": {"M": 2.91, "X": -2.28}, "gap_at_Γ_eV": {"r²SCAN+rVV10": 2.67, "PBE0-D3(BJ)": 4.09}}, "before the top": {"distances_Å": {"M–X": 1.96, "M–Y": 2.31, "Y–H": 0.75, "X–H": 2.11}, "Bader_charges": {"M": 2.8, "X": -2.25, "Y": -0.07, "H": 0.01}, "Y's_neighbours_Å": "H 0.75", "other_bonds_changed": {"made": {"Si–C": 1}}, "gap_at_Γ_eV": {"r²SCAN+rVV10": 2.81, "PBE0-D3(BJ)": 4.3}}, "top": {"distances_Å": {"M–X": 2.38, "M–Y": 2.16, "Y–H": 0.76, "X–H": 2.09}, "Bader_charges": {"M": 2.7, "X": -2.15, "Y": -0.08, "H": 0.02}, "other_bonds_changed": {"made": {"Si–C": 1}}, "gap_at_Γ_eV": {"r²SCAN+rVV10": 2.35, "PBE0-D3(BJ)": 3.87}}, "products": {"distances_Å": {"M–X": 3.23, "M–Y": 1.46, "Y–H": 2.24, "X–H": 1.02}, "Bader_charges": {"M": 2.87, "X": -2.0, "Y": -0.66, "H": 0.45}, "Y's_neighbours_Å": "Si 1.46", "other_bonds_changed": {"made": {"Si–C": 1}}, "gap_at_Γ_eV": {"r²SCAN+rVV10": 2.76, "PBE0-D3(BJ)": 4.28}}, "atoms_about_M_at_the_top_Å": "Si(M) 0.00 0.00 0.00; N 0.90 0.25 -1.45; N -0.52 1.62 0.44; C -1.86 -0.72 0.02; H(H) 0.05 -0.41 2.08; H(Y) -0.62 -0.74 1.93; N(X) 1.76 -1.14 1.13; Si 0.09 -0.62 -2.68; B 1.02 -2.31 1.49; Si -1.93 2.21 -0.48; Si -2.45 0.44 1.66; H 2.12 1.03 1.94; N 2.11 1.81 1.30; N 0.46 -3.02 0.36; H 2.80 -1.24 -0.72; N 3.41 -0.69 -1.33; B -0.23 1.50 3.46; N 0.92 0.63 3.67; H 0.53 -0.30 3.81; C -1.75 0.85 3.47; Si 3.33 -1.35 1.79; N 0.81 -2.82 2.89; N -1.98 -2.10 3.12; B -3.11 -1.93 2.24; Si -0.78 -3.36 3.14; Si -1.86 -0.86 4.25; N 3.75 -0.10 2.96; N 3.44 -2.92 2.59", "rates": {"25 °C": {"log10_prefactor_per_s": 13.5, "log10_rate_once_there_per_s": 12.1, "log10_rate_at_1_bar_per_s": -22.7, "its_range_over_the_methods": [-24.5, -19.8], "free_energy_of_reaction_eV": -1.12}, "400 °C": {"log10_prefactor_per_s": 13.3, "log10_rate_once_there_per_s": 12.7, "log10_rate_at_1_bar_per_s": -6.3, "its_range_over_the_methods": [-7.1, -5.0], "free_energy_of_reaction_eV": -0.6}, "900 °C": {"log10_prefactor_per_s": 13.2, "log10_rate_once_there_per_s": 12.9, "log10_rate_at_1_bar_per_s": -0.7, "its_range_over_the_methods": [-1.1, 0.1], "free_energy_of_reaction_eV": 0.11}}}}, {"cell": 1, "atoms_M_and_X": [26, 77], "chosen_for": "being typical", "outcome": "The path has 2 saddles. The products' lowest form is 0.44 eV under the path's own end. M and X stay bonded in the products.", "over_the_free_gas_and_the_bare_film_eV": {"before the top": {"r²SCAN+rVV10": -0.17, "r²SCAN": -0.06, "rev-vdW-DF2": -0.19, "PBE0-D3(BJ)": -0.2}, "top": {"r²SCAN+rVV10": 2.71, "r²SCAN": 2.79, "rev-vdW-DF2": 2.79, "PBE0-D3(BJ)": 2.51}, "products": {"r²SCAN+rVV10": 1.05, "r²SCAN": 1.14, "rev-vdW-DF2": 1.04, "PBE0-D3(BJ)": 0.77}}, "barrier_eV": {"r²SCAN+rVV10": 2.88, "r²SCAN": 2.86, "rev-vdW-DF2": 2.98, "PBE0-D3(BJ)": 2.71}, "r²SCAN+rVV10": {"zero-point_energies_to_add_eV": {"before the top": 0.06, "top": 0.27, "products": 0.37}, "top's_imaginary_wavenumber_with_the_rest_of_the_film_held_per_cm": 107, "each_step's_start,_saddle_and_end_over_the_path's_start,_at_the_search's_settings,_eV": [[0.0, 2.57, 2.44], [2.44, 2.91, 1.65]], "bare_film": {"M's_neighbours_Å": "N 1.69, N 1.76, N 1.77, N 1.82", "X's_neighbours_Å": "B 1.47, Si 1.72, Si 1.77", "angles_at_X_from_M_degrees": [110, 130], "distances_Å": {"M–X": 1.77}, "Bader_charges": {"M": 3.07, "X": -2.3}, "gap_at_Γ_eV": {"r²SCAN+rVV10": 2.67, "PBE0-D3(BJ)": 4.09}}, "before the top": {"distances_Å": {"M–X": 1.77, "M–Y": 4.95, "Y–H": 0.75, "X–H": 3.86}, "Bader_charges": {"M": 3.07, "X": -2.3, "Y": 0.02, "H": -0.03}, "Y's_neighbours_Å": "H 0.75", "gap_at_Γ_eV": {"r²SCAN+rVV10": 2.69, "PBE0-D3(BJ)": 4.11}}, "top": {"distances_Å": {"M–X": 2.68, "M–Y": 1.47, "Y–H": 1.9, "X–H": 1.02}, "Bader_charges": {"M": 2.95, "X": -1.96, "Y": -0.68, "H": 0.42}, "gap_at_Γ_eV": {"r²SCAN+rVV10": 2.46, "PBE0-D3(BJ)": 3.89}}, "products": {"distances_Å": {"M–X": 2.04, "M–Y": 1.6, "Y–H": 3.05, "X–H": 1.03}, "Bader_charges": {"M": 3.05, "X": -1.98, "Y": -0.74, "H": 0.44}, "Y's_neighbours_Å": "B 1.28, Si 1.60", "other_bonds_changed": {"made": {"B–H(Y)": 1}}, "gap_at_Γ_eV": {"r²SCAN+rVV10": 2.9, "PBE0-D3(BJ)": 4.37}}, "atoms_about_M_at_the_top_Å": "Si(M) 0.00 0.00 0.00; H(Y) -0.48 -1.33 0.41; N -1.06 0.95 0.95; N 1.36 1.14 -0.04; N -0.17 -0.62 -1.70; B 2.52 0.39 -0.49; B -1.54 -1.19 -1.76; N(X) 0.80 -1.52 2.05; Si -2.56 0.95 0.10; N -2.56 -0.44 -1.00; H(H) -0.17 -1.78 2.24; B -0.82 1.43 2.35; B 1.12 -0.54 3.00; N 2.13 -2.81 -0.03; N 2.17 0.41 2.77; Si 1.41 -3.01 1.51; H -0.64 -3.57 0.73; B 3.14 -0.28 1.94; N 0.32 -0.53 4.15; N 0.03 -3.98 1.38; B -1.11 -0.65 4.24; N 2.58 -3.63 2.62; N -0.67 -3.69 4.39", "rates": {"25 °C": {"log10_prefactor_per_s": 7.6, "log10_rate_once_there_per_s": -41.1, "log10_rate_at_1_bar_per_s": -42.9, "its_range_over_the_methods": [-44.3, -39.6], "free_energy_of_reaction_eV": 1.73}, "400 °C": {"log10_prefactor_per_s": 9.0, "log10_rate_once_there_per_s": -12.6, "log10_rate_at_1_bar_per_s": -15.5, "its_range_over_the_methods": [-16.1, -14.0], "free_energy_of_reaction_eV": 2.26}, "900 °C": {"log10_prefactor_per_s": 9.2, "log10_rate_once_there_per_s": -3.2, "log10_rate_at_1_bar_per_s": -6.2, "its_range_over_the_methods": [-6.6, -5.4], "free_energy_of_reaction_eV": 2.99}}}}, {"cell": 1, "atoms_M_and_X": [28, 88], "chosen_for": "a low top", "outcome": "The path has one saddle. The barrier counts from another minimum of the molecule's, which lies 0.05 eV under the path's start. That minimum was found close by in another search, which may not be among these runs.", "over_the_free_gas_and_the_bare_film_eV": {"before the top": {"r²SCAN+rVV10": -0.17, "r²SCAN": -0.06, "rev-vdW-DF2": -0.19, "PBE0-D3(BJ)": -0.2}, "top": {"r²SCAN+rVV10": 0.81, "r²SCAN": 0.9, "rev-vdW-DF2": 0.96, "PBE0-D3(BJ)": 0.71}, "products": {"r²SCAN+rVV10": -0.05, "r²SCAN": 0.02, "rev-vdW-DF2": 0.21, "PBE0-D3(BJ)": -0.25}}, "barrier_eV": {"r²SCAN+rVV10": 0.99, "r²SCAN": 0.96, "rev-vdW-DF2": 1.15, "PBE0-D3(BJ)": 0.9}, "r²SCAN+rVV10": {"zero-point_energies_to_add_eV": {"before the top": 0.06, "top": 0.14, "products": 0.32}, "top's_imaginary_wavenumber_with_the_rest_of_the_film_held_per_cm": 382, "bare_film": {"M's_neighbours_Å": "N 1.66, N 1.69, N 1.74, N 1.97", "X's_neighbours_Å": "B 1.52, Si 1.85, Si 1.97, Si 2.09", "angles_at_X_from_M_degrees": [82, 106, 126], "distances_Å": {"M–X": 1.97}, "Bader_charges": {"M": 3.05, "X": -2.27}, "gap_at_Γ_eV": {"r²SCAN+rVV10": 2.67, "PBE0-D3(BJ)": 4.09}}, "before the top": {"distances_Å": {"M–X": 1.97, "M–Y": 4.22, "Y–H": 0.75, "X–H": 3.71}, "Bader_charges": {"M": 3.05, "X": -2.27, "Y": 0.02, "H": -0.03}, "Y's_neighbours_Å": "H 0.75", "gap_at_Γ_eV": {"r²SCAN+rVV10": 2.69, "PBE0-D3(BJ)": 4.11}}, "top": {"distances_Å": {"M–X": 2.8, "M–Y": 2.1, "Y–H": 0.78, "X–H": 1.97}, "Bader_charges": {"M": 3.01, "X": -2.26, "Y": -0.12, "H": 0.08}, "gap_at_Γ_eV": {"r²SCAN+rVV10": 2.57, "PBE0-D3(BJ)": 4.0}}, "products": {"distances_Å": {"M–X": 2.83, "M–Y": 1.52, "Y–H": 1.33, "X–H": 1.05}, "Bader_charges": {"M": 3.04, "X": -2.05, "Y": -0.67, "H": 0.44}, "Y's_neighbours_Å": "Si 1.52", "gap_at_Γ_eV": {"r²SCAN+rVV10": 2.53, "PBE0-D3(BJ)": 3.95}}, "atoms_about_M_at_the_top_Å": "Si(M) 0.00 0.00 0.00; N 0.48 -1.54 0.20; N -1.62 0.31 -0.13; N 0.98 1.24 0.54; H(H) 0.47 0.29 -1.95; H(Y) 0.44 1.05 -1.77; B -1.85 1.48 -0.99; B -2.42 0.22 1.09; B 1.93 1.90 -0.45; Si 1.99 -1.69 1.01; N(X) -0.48 -1.37 -2.40; Si -0.21 -2.74 -1.17; N -1.91 1.11 -2.36; N 2.86 1.05 -1.20; N -1.87 -2.90 -0.42; Si -2.00 -0.61 -2.80; B 0.67 -1.60 -3.31; N 2.05 -1.21 -2.95; H 2.95 1.04 -2.21; H -0.34 3.13 -2.46; C -0.77 -4.14 -2.45; N 0.46 -2.44 -4.48; N -2.40 -0.69 -4.51", "rates": {"25 °C": {"log10_prefactor_per_s": 9.9, "log10_rate_once_there_per_s": -6.7, "log10_rate_at_1_bar_per_s": -8.5, "its_range_over_the_methods": [-11.1, -6.8], "free_energy_of_reaction_eV": 0.59}, "400 °C": {"log10_prefactor_per_s": 10.3, "log10_rate_once_there_per_s": 2.9, "log10_rate_at_1_bar_per_s": 0.0, "its_range_over_the_methods": [-1.1, 0.8], "free_energy_of_reaction_eV": 1.12}, "900 °C": {"log10_prefactor_per_s": 10.3, "log10_rate_once_there_per_s": 6.0, "log10_rate_at_1_bar_per_s": 3.0, "its_range_over_the_methods": [2.3, 3.4], "free_energy_of_reaction_eV": 1.87}}}}, {"cell": 2, "atoms_M_and_X": [4, 86], "chosen_for": "a low top", "outcome": "The path has one saddle.", "over_the_free_gas_and_the_bare_film_eV": {"before the top": {"r²SCAN+rVV10": 0.0, "r²SCAN": 0.1, "rev-vdW-DF2": 0.03, "PBE0-D3(BJ)": -0.05}, "top": {"r²SCAN+rVV10": 0.97, "r²SCAN": 1.07, "rev-vdW-DF2": 1.0, "PBE0-D3(BJ)": 0.92}, "products": {"r²SCAN+rVV10": -0.71, "r²SCAN": -0.63, "rev-vdW-DF2": -0.47, "PBE0-D3(BJ)": -0.92}}, "barrier_eV": {"r²SCAN+rVV10": 0.97, "r²SCAN": 0.97, "rev-vdW-DF2": 0.97, "PBE0-D3(BJ)": 0.97}, "r²SCAN+rVV10": {"zero-point_energies_to_add_eV": {"before the top": 0.1, "top": 0.09, "products": 0.28}, "top's_imaginary_wavenumber_with_the_rest_of_the_film_held_per_cm": 1357, "bare_film": {"M's_neighbours_Å": "N 1.76, N 1.77, N 1.86, C 1.93", "X's_neighbours_Å": "Si 1.80, Si 1.80, Si 1.86", "angles_at_X_from_M_degrees": [107, 119], "distances_Å": {"M–X": 1.86}, "Bader_charges": {"M": 2.89, "X": -2.25}, "gap_at_Γ_eV": {"r²SCAN+rVV10": 2.74, "PBE0-D3(BJ)": 4.3}}, "before the top": {"distances_Å": {"M–X": 1.87, "M–Y": 2.66, "Y–H": 0.75, "X–H": 2.56}, "Bader_charges": {"M": 2.9, "X": -2.25, "Y": -0.02, "H": 0.02}, "Y's_neighbours_Å": "H 0.75", "gap_at_Γ_eV": {"r²SCAN+rVV10": 2.74, "PBE0-D3(BJ)": 4.3}}, "top": {"distances_Å": {"M–X": 2.0, "M–Y": 1.81, "Y–H": 1.03, "X–H": 1.33}, "Bader_charges": {"M": 2.87, "X": -2.1, "Y": -0.49, "H": 0.35}, "gap_at_Γ_eV": {"r²SCAN+rVV10": 2.76, "PBE0-D3(BJ)": 4.32}}, "products": {"distances_Å": {"M–X": 2.67, "M–Y": 1.47, "Y–H": 2.71, "X–H": 1.02}, "Bader_charges": {"M": 2.9, "X": -1.94, "Y": -0.67, "H": 0.42}, "Y's_neighbours_Å": "Si 1.47", "gap_at_Γ_eV": {"r²SCAN+rVV10": 2.78, "PBE0-D3(BJ)": 4.34}}, "atoms_about_M_at_the_top_Å": "Si(M) 0.00 0.00 0.00; N -0.01 -1.74 0.28; H(Y) -0.22 0.21 1.78; N -0.40 0.11 -1.77; H(H) -1.18 0.30 1.44; C 1.84 0.55 -0.19; N(X) -1.89 0.57 0.35; B 0.12 -2.37 -1.02; B -0.11 -0.97 -2.64; Si 2.45 -1.07 -1.25; Si -1.05 1.57 -2.32; N -1.12 2.70 -0.97; Si -2.95 -0.14 -0.93; Si -2.29 2.33 0.19; C -2.85 1.05 -2.37; H -0.40 0.34 4.10; N -4.55 0.29 -0.29", "rates": {"25 °C": {"log10_prefactor_per_s": 12.5, "log10_rate_once_there_per_s": -3.9, "log10_rate_at_1_bar_per_s": -10.3, "its_range_over_the_methods": [-12.0, -9.4], "free_energy_of_reaction_eV": -0.12}, "400 °C": {"log10_prefactor_per_s": 12.0, "log10_rate_once_there_per_s": 4.8, "log10_rate_at_1_bar_per_s": -0.9, "its_range_over_the_methods": [-1.7, -0.5], "free_energy_of_reaction_eV": 0.37}, "900 °C": {"log10_prefactor_per_s": 11.7, "log10_rate_once_there_per_s": 7.6, "log10_rate_at_1_bar_per_s": 2.3, "its_range_over_the_methods": [1.9, 2.5], "free_energy_of_reaction_eV": 1.04}}}}, {"cell": 2, "atoms_M_and_X": [6, 60], "chosen_for": "being typical", "outcome": "The path has one saddle. The barrier counts from another minimum of the molecule's, which lies 0.36 eV under the path's start. The products' lowest form is 0.43 eV under the path's own end. M and X stay bonded in the products.", "over_the_free_gas_and_the_bare_film_eV": {"before the top": {"r²SCAN+rVV10": -0.02, "r²SCAN": 0.08, "rev-vdW-DF2": -0.01, "PBE0-D3(BJ)": -0.06}, "top": {"r²SCAN+rVV10": 2.98, "r²SCAN": 3.09, "rev-vdW-DF2": 2.87, "PBE0-D3(BJ)": 2.83}, "products": {"r²SCAN+rVV10": 1.95, "r²SCAN": 2.04, "rev-vdW-DF2": 1.95, "PBE0-D3(BJ)": 1.67}}, "barrier_eV": {"r²SCAN+rVV10": 3.0, "r²SCAN": 3.01, "rev-vdW-DF2": 2.88, "PBE0-D3(BJ)": 2.89}, "r²SCAN+rVV10": {"zero-point_energies_to_add_eV": {"before the top": 0.09, "top": 0.18, "products": 0.37}, "top's_imaginary_wavenumber_with_the_rest_of_the_film_held_per_cm": 959, "bare_film": {"M's_neighbours_Å": "N 1.72, N 1.75, N 1.76, N 1.78", "X's_neighbours_Å": "B 1.49, Si 1.74, Si 1.75", "angles_at_X_from_M_degrees": [109, 129], "distances_Å": {"M–X": 1.75}, "Bader_charges": {"M": 3.08, "X": -2.28}, "gap_at_Γ_eV": {"r²SCAN+rVV10": 2.74, "PBE0-D3(BJ)": 4.3}}, "before the top": {"distances_Å": {"M–X": 1.75, "M–Y": 4.78, "Y–H": 0.75, "X–H": 5.41}, "Bader_charges": {"M": 3.08, "X": -2.28, "Y": -0.02, "H": 0.01}, "Y's_neighbours_Å": "H 0.75", "gap_at_Γ_eV": {"r²SCAN+rVV10": 2.73, "PBE0-D3(BJ)": 4.29}}, "top": {"distances_Å": {"M–X": 1.86, "M–Y": 2.12, "Y–H": 1.02, "X–H": 1.24}, "Bader_charges": {"M": 3.07, "X": -2.08, "Y": -0.48, "H": 0.36}, "gap_at_Γ_eV": {"r²SCAN+rVV10": 2.68, "PBE0-D3(BJ)": 4.24}}, "products": {"distances_Å": {"M–X": 1.93, "M–Y": 1.62, "Y–H": 3.01, "X–H": 1.04}, "Bader_charges": {"M": 3.07, "X": -1.96, "Y": -0.71, "H": 0.45}, "Y's_neighbours_Å": "B 1.27, Si 1.62", "other_bonds_changed": {"made": {"B–H(Y)": 1}}, "gap_at_Γ_eV": {"r²SCAN+rVV10": 2.64, "PBE0-D3(BJ)": 4.2}}, "atoms_about_M_at_the_top_Å": "Si(M) 0.00 0.00 0.00; N -1.40 -0.90 -0.32; N 0.57 -0.53 1.53; N -0.42 1.72 -0.10; N(X) 1.21 -0.54 -1.31; H(H) 0.51 0.30 -1.88; H(Y) -0.47 0.55 -1.99; B -1.49 -0.37 -1.76; H 1.35 -0.01 1.93; Si -0.82 -0.35 2.59; B 0.52 -1.61 -2.27; Si -0.43 2.40 1.51; B -2.06 -1.92 0.54; Si -1.87 2.19 -0.98; N -0.87 -1.46 -2.59; N -2.43 0.85 -1.95; Si 2.94 -0.07 -1.40; H 2.15 2.14 -1.74; N 3.02 1.67 -1.46; H -1.05 -1.59 -3.58; N 1.44 -2.49 -2.93; N 3.49 -0.77 -2.93", "rates": {"25 °C": {"log10_prefactor_per_s": 10.2, "log10_rate_once_there_per_s": -40.5, "log10_rate_at_1_bar_per_s": -45.9, "its_range_over_the_methods": [-47.6, -43.4], "free_energy_of_reaction_eV": 2.64}, "400 °C": {"log10_prefactor_per_s": 10.5, "log10_rate_once_there_per_s": -12.0, "log10_rate_at_1_bar_per_s": -16.9, "its_range_over_the_methods": [-17.7, -15.8], "free_energy_of_reaction_eV": 3.17}, "900 °C": {"log10_prefactor_per_s": 10.4, "log10_rate_once_there_per_s": -2.5, "log10_rate_at_1_bar_per_s": -7.1, "its_range_over_the_methods": [-7.5, -6.5], "free_energy_of_reaction_eV": 3.9}}}}, {"cell": 2, "atoms_M_and_X": [17, 77], "chosen_for": "being typical", "outcome": "The path has one saddle. The barrier counts from another minimum of the molecule's, which lies 0.45 eV under the path's start. That minimum was found close by in another search, which may not be among these runs. The products' lowest form is 0.22 eV under the path's own end. M and X stay bonded in the products.", "over_the_free_gas_and_the_bare_film_eV": {"before the top": {"r²SCAN+rVV10": -0.02, "r²SCAN": 0.08, "rev-vdW-DF2": -0.01, "PBE0-D3(BJ)": -0.06}, "top": {"r²SCAN+rVV10": 2.21, "r²SCAN": 2.33, "rev-vdW-DF2": 2.12, "PBE0-D3(BJ)": 2.06}, "products": {"r²SCAN+rVV10": 1.5, "r²SCAN": 1.62, "rev-vdW-DF2": 1.42, "PBE0-D3(BJ)": 1.25}}, "barrier_eV": {"r²SCAN+rVV10": 2.23, "r²SCAN": 2.25, "rev-vdW-DF2": 2.13, "PBE0-D3(BJ)": 2.12}, "r²SCAN+rVV10": {"zero-point_energies_to_add_eV": {"before the top": 0.09, "top": 0.14, "products": 0.28}, "top's_imaginary_wavenumber_with_the_rest_of_the_film_held_per_cm": 1181, "bare_film": {"M's_neighbours_Å": "N 1.72, N 1.74, N 1.74, N 1.75", "X's_neighbours_Å": "B 1.51, Si 1.69, Si 1.74", "angles_at_X_from_M_degrees": [116, 121], "distances_Å": {"M–X": 1.74}, "Bader_charges": {"M": 3.1, "X": -2.31}, "gap_at_Γ_eV": {"r²SCAN+rVV10": 2.74, "PBE0-D3(BJ)": 4.3}}, "before the top": {"distances_Å": {"M–X": 1.74, "M–Y": 4.18, "Y–H": 0.75, "X–H": 6.29}, "Bader_charges": {"M": 3.1, "X": -2.31, "Y": -0.02, "H": 0.01}, "Y's_neighbours_Å": "H 0.75", "gap_at_Γ_eV": {"r²SCAN+rVV10": 2.73, "PBE0-D3(BJ)": 4.29}}, "top": {"distances_Å": {"M–X": 1.9, "M–Y": 1.68, "Y–H": 1.15, "X–H": 1.22}, "Bader_charges": {"M": 3.08, "X": -2.12, "Y": -0.57, "H": 0.38}, "other_bonds_changed": {"made": {"B–N": 1}}, "gap_at_Γ_eV": {"r²SCAN+rVV10": 2.71, "PBE0-D3(BJ)": 4.23}}, "products": {"distances_Å": {"M–X": 1.99, "M–Y": 1.51, "Y–H": 3.26, "X–H": 1.06}, "Bader_charges": {"M": 3.02, "X": -2.08, "Y": -0.69, "H": 0.49}, "Y's_neighbours_Å": "Si 1.51", "other_bonds_changed": {"made": {"B–N": 1}}, "gap_at_Γ_eV": {"r²SCAN+rVV10": 2.66, "PBE0-D3(BJ)": 4.17}}, "atoms_about_M_at_the_top_Å": "Si(M) 0.00 0.00 0.00; H(Y) 1.04 -0.25 -1.29; N -0.27 1.58 -0.68; N 1.24 -0.65 1.05; N -1.30 0.27 1.20; H(H) 0.16 -0.95 -1.53; N(X) -0.75 -1.48 -0.92; H -1.03 2.11 -0.24; B -0.02 -2.80 -0.62; B -2.58 -0.28 1.25; Si 1.23 0.12 2.60; Si 0.54 2.30 -1.98; Si -2.28 -1.36 -1.70; N 0.26 -3.29 0.71; N -2.78 -1.71 1.23; N 0.69 1.12 -3.28; N 0.88 -3.26 -1.60; N -2.29 -0.23 -3.04; H 0.89 -2.80 -2.52; H 3.81 -0.08 -0.71; Si -0.72 0.04 -3.90; N 0.18 -1.33 -4.18; N -2.82 -2.89 -2.22", "rates": {"25 °C": {"log10_prefactor_per_s": 10.8, "log10_rate_once_there_per_s": -26.9, "log10_rate_at_1_bar_per_s": -32.2, "its_range_over_the_methods": [-34.3, -29.7], "free_energy_of_reaction_eV": 2.09}, "400 °C": {"log10_prefactor_per_s": 10.8, "log10_rate_once_there_per_s": -5.9, "log10_rate_at_1_bar_per_s": -10.8, "its_range_over_the_methods": [-11.7, -9.6], "free_energy_of_reaction_eV": 2.61}, "900 °C": {"log10_prefactor_per_s": 10.7, "log10_rate_once_there_per_s": 1.1, "log10_rate_at_1_bar_per_s": -3.5, "its_range_over_the_methods": [-4.0, -2.8], "free_energy_of_reaction_eV": 3.31}}}}], "run_times": ["r²SCAN+rVV10 relaxation of the film alone, in VASP, 3 runs (124 atoms): 231 to 258 s each on 16 vCPUs (AMD EPYC, Intel Xeon).", "a search for the reaction's paths with the learned potential PET-MAD and D3(BJ), 3 runs (126 atoms): 5,092 to 5,427 s each on 8 vCPUs (AMD EPYC).", "r²SCAN+rVV10 search for the saddle and its two sides, in VASP, with the learned potential PET-MAD choosing the steps, 7 runs (126 atoms): 1,053 to 2,710 s each on 16 vCPUs (AMD EPYC, Intel Xeon).", "r²SCAN+rVV10 relaxation of the products, in VASP, with the learned potential PET-MAD choosing the steps, 7 runs (126 atoms): 167 to 479 s each on 16 vCPUs (AMD EPYC, Intel Xeon).", "r²SCAN+rVV10 relaxation of the film once the gas is taken out, in VASP, with the learned potential PET-MAD choosing the steps, 8 runs (124 atoms): 145 to 541 s each on 16 vCPUs (AMD EPYC, Intel Xeon).", "a search for the molecule's other poses with the learned potential PET-MAD and D3(BJ), 6 runs (126 atoms): 57 to 138 s each on 4 vCPUs (AMD EPYC).", "single points in r²SCAN+rVV10, then rev-vdW-DF2, then r²SCAN, then PBE0-D3(BJ), in VASP, 20 runs (2 to 126 atoms): 162 to 1,518 s each on 16 vCPUs (AMD EPYC, Intel Xeon).", "r²SCAN+rVV10 vibrations of the reacting atoms, by finite differences, in VASP, 26 runs (124 to 126 atoms): 447 to 1,584 s each on 16 vCPUs (AMD EPYC, Intel Xeon).", "r²SCAN+rVV10 single points with no spin, opposed spins and as a triplet, in VASP, 13 runs (126 atoms): 335 to 876 s each on 16 vCPUs (AMD EPYC, Intel Xeon).", "r²SCAN+rVV10 relaxation of the intact molecule, in VASP, with the learned potential PET-MAD choosing the steps (126 atoms): 300 s on 16 vCPUs (Intel Xeon).", "r²SCAN+rVV10 relaxation and vibrations of the free gas, in VASP (2 atoms): 198 s on 16 vCPUs (AMD EPYC)."]}